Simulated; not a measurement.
{"formula": "Gd2W2O9", "space_group": "P2_1/c", "property": "altermagnetism and spin splitting", "method": {"name": "r²SCAN", "program": "dft", "known_error": "Its classing of a given order agreed with a second analysis for all 137 antiferromagnets in our tests, and r²SCAN overstated the largest splitting by 40% in the one metal that we set against photoemission (Yang et al., arXiv:2405.12575)."}, "notes": ["These values belong to the calculated collinear order, which may well not be the real one, and another order would have others.", "A mean splitting is over a k-mesh with points where symmetry allows no splitting, which in our tests made it typically 5% too low, and can hide most of a small one.", "The remaining notes are on the crystal's structure and ground state.", "In a wide-gap oxide of Ti, V, Nb, Ta, Mo or W, the gap in r²SCAN is typically 0 to 15% below the measured edge of absorption, by our tests.", "r²SCAN can choose the wrong magnetic order, or give one to a crystal that really has none."], "caution": "Some of these results are doubtful; see the notes after them.", "structure": {"cell": {"a": 7.579, "b": 9.726, "c": 9.19, "beta": 107.8}, "sites": [["Gd", "4e", 0.2107, 0.0474, 0.43], ["Gd", "4e", 0.2723, 0.0574, 0.8429], ["W", "4e", 0.0765, 0.7231, 0.4633], ["W", "4e", 0.4336, 0.7551, 0.7657], ["O", "4e", 0.0037, 0.0933, 0.1806], ["O", "4e", 0.0538, 0.1047, 0.6075], ["O", "4e", 0.0919, 0.2062, 0.931], ["O", "4e", 0.2366, 0.6341, 0.1439], ["O", "4e", 0.2455, 0.6848, 0.8643], ["O", "4e", 0.273, 0.6208, 0.5801], ["O", "4e", 0.3955, 0.2136, 0.3362], ["O", "4e", 0.4433, 0.0927, 0.6553], ["O", "4e", 0.489, 0.1153, 0.0909]], "relaxed_in": "r²SCAN", "starting_structure": "a calculated one from the Materials Project"}, "values": {"is_altermagnet": true, "largest_spin_moment_within_a_sphere_μB": 6.87, "wave_type": "d", "mean_splitting_in_the_top_1_eV_of_filled_states_eV": 0.007, "mean_splitting_in_the_bottom_1_eV_of_empty_states_eV": 0.007, "largest_splitting_in_those_filled_states_eV": 0.045, "is_clearly_below_other_sorts_of_order": false, "best_other_order_less_best_altermagnet_meV_per_magnetic_atom": null}, "ground_state": {"method": "r²SCAN", "program": "dft", "energy_above_hull_meV_per_atom": 0, "magnetic_order": "antiferromagnetic", "kind_of_order_is_decided_in_this_method": false}, "notes_on_the_results": {"notes": ["In the calculated order, spins are opposed in all of the Gd1–Gd2 pairs at 3.68 Å and in all at 3.89 Å. An element's sites are numbered as they come in the structure. The real crystal's pattern can be another.", "It is an altermagnet, of d-wave type. No translation or inversion takes one spin's atoms to the other's, but a twofold screw rotation does. So the two spins' bands are split, with a sign that changes across two surfaces through Γ. Of the orders that were searched, the best that isn't an altermagnet came out no higher than it. That compares the best order of each sort on the structure and k-points of the search's rougher runs, and so leaves out what each gains by relaxing. An order that alternates from cell to cell is no altermagnet. For each of the 7 distinct ways to double the cell, the one that is most like this order was also run, with no atom moved from this order's own relaxed structure. The lowest of those, which alternates across the (010) planes, lies within 0.5 meV per Gd of it, which is too close to rank.", "The splittings leave out spin–orbit coupling, and are between each band and the same band of the other spin at its k-point. The largest splitting found in the top 1 eV of the filled states is 0.045 eV, between −1.02 and −0.98 eV from the valence top, at a point near k = (0.07, 0.33, −0.07). Bands are paired in order of energy, which understates a splitting where they cross. Here k is in the reciprocal axes of the conventional cell.", "The remaining notes are on the crystal's structure and ground state.", "Learned potentials relaxed some other structures of this formula and put them higher, and DFT didn't calculate them, so one may still be lower.", "The magnetic order is undecided, since the lowest states are too close to rank with confidence."]}, "run_times": {"this_property": ["r²SCAN single point, 8 runs (spin-polarised): from 80 s (52 atoms, 48 k-points) to 4.5 min (104 atoms, 24 k-points) on 16 vCPUs (AMD EPYC), summing to 26 min."]}}